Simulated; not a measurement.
{"step": "TiBr4* → TiBr3* + Br*", "covered_by": "H*, 24 in the cell, or 17.1 a nm²", "face": "Al₃Ti(110)", "about": "Part of a network of reactions for the thermal atomic layer deposition of Al3Ti on itself. The slab was cut from the crystal at rev-vdW-DF2's lattice (a = 3.833, c = 8.610 Å), and is 8.1 Å thick, with its lowest 57% of atoms held and Al outermost. In rev-vdW-DF2 it had the lowest surface energy of 23 endings of 9 low-index faces that aren't polar, each in its smallest cell, at chemical potentials midway between those of the film's equilibria with its two neighbouring solids. In rev-vdW-DF2's tests of this slab with Cl, CO and an adatom, a finer k-mesh than the energies' moved an energy of adsorption by up to 0.03 eV (1.9%), a wider cell (where the site was the same) by 0.007 eV (0.5%), and more held layers by 0.07 eV (4.5%), where the percentages are of those energies' mean size.", "method": "Plane-wave PAW DFT in our DFT code. rev-vdW-DF2 made the structures and vibrations, from starts that learned potentials proposed, and r²SCAN+rVV10, optB88-vdW and RPBE are single points on those structures. optB88-vdW is close kin to rev-vdW-DF2, so their agreement shows little. RPBE has no dispersion, so it binds large fragments too weakly, to the slab and to each other. A star marks what is adsorbed. Energies are electronic, with no zero-point energy unless they say so. PET-MAD ran with D3 dispersion. The slab is Al66Ti18, with its lowest 48 atoms held, in a cell of 1.40 nm² by 27.5 Å, with a dipole correction. Its k-mesh is 2×2 shifted for structures and 3×3 shifted for energies, which are extrapolated from a Gaussian smearing of 0.2 eV. Each energy had a search for lower electronic states. rev-vdW-DF2's also tested for a magnet, and the other methods have spin only where it found one. In a bond or a structure the slab's atoms are marked (s) and the layer's (l), and z is from the slab's highest atom under the layer alone. Atoms count as bonded within 1.22 times the sum of their covalent radii plus 0.1 Å, and hollows of different stacking aren't told apart. Wavenumbers are with the slab held still, so by the reduced mass the stretch of a bond to one of its atoms is too low, by up to about half where that atom is much the lighter. The layer is held still too, so the stretch of a heavy atom's bond to one of its light atoms can be several times too low. The layer's copies are spectators, and whatever the equation names is added to them. Every structure has that same count, which stay whole on the slab but are arranged anew, and its energy is taken against the layer alone, as its own search arranged it, which needn't be the lowest way. What is added can squeeze the spectators into the rest of a small cell, which can cost more than on a wide face at this coverage. Only a metal atom that is added, bare or in a complex, may bond to spectators, and not if one of its ligands is their like. Any other bond to one counts as another species, and so as another step. Whether such a layer would form, or last at a process's temperature, isn't tested here. Each reactant and product is at its lowest found, in a cell of its own with the whole layer. But TiBr4* was sought by landing the free molecule, so a lower form may lie behind a barrier. A path may pass through such a form, and the values still count from the given one.", "the_layer_alone_in_rev-vdW-DF2": {"copies_by_their_bonds": {"H to 2 Al": 11, "H to 1 Al and 1 Ti": 8, "H to 2 Al and 1 Ti": 5}}, "search": "The learned potential PET-MAD began 18 scans and 40 guesses with the bonds half made, tried tops in 64 further arrangements of the spectators, and refined the lowest. DFT tried 2 of its lowest paths, and a lower one may exist. Moves between sites, of the spectators too, are taken to be faster than the step.", "known_errors": ["Against 15 barriers of small molecules on Ru, Rh, Ir and NiAl, derived from measurements (three are those of functionals that match molecular beams, one of them RPBE), the mean absolute error was 0.41 eV (46% of the mean size) in rev-vdW-DF2, 0.50 (55%) in r²SCAN+rVV10, 0.35 (39%) in optB88-vdW and 0.16 (18%) in RPBE. On average rev-vdW-DF2 put the 7 from the gas 0.56 eV (77%) too low, the 5 splittings on the surface 0.29 eV (31%) too low and the 3 recombinations 0.28 eV (22%) too high. In rev-vdW-DF2, 29 differences between them of over 0.2 eV (0.87 on average) were 58% off, and 86% had the right sign. So rev-vdW-DF2 missed our pass mark (0.2 eV and 25%, with differences under 50% off and 85% right in sign). RPBE met it. Trends between faces are barely tested. No measured case had a halogen, a precursor or a large ligand, or was on Mo or a silicide.", "In all 26 whole reactions that were checked against tabulated enthalpies (of metal halides, carbonyls and RuO₄), all four methods put the way from the gaseous precursor to the film too far uphill, by a mean 1.6 to 1.9 eV a molecule (47% to 57% of the mean size). Their spread doesn't show this error, and how it's shared among the steps is unknown.", "That check is of clean faces. Among spectators only two values were checked, water's binding among O on Ru and CO's barrier to burning among O on Rh (with 0.44 of a layer, against the measured 0.5), and the mean absolute error was 0.18 eV (20% of the mean size) in rev-vdW-DF2, 0.33 (37%) in r²SCAN+rVV10, 0.18 (21%) in optB88-vdW and 0.27 (30%) in RPBE. These are too few for a pass.", "A lower arrangement may exist. A fragment that is no step's reactant has seldom had such a start.", "Of 161 random states and tops on covered faces, a search twice as long from another seed found one lower by over 0.1 eV for 29 (18%), by 1.12 eV at most, and only a higher one for 25. It found one for 1 of the 2 that had none.", "In 14 random cases with no spin in the narrower cells, VASP's r²SCAN+rVV10 gave the saddles' heights over their two ends within 0.008 eV of this program's on average (1.0% of their mean size), and 0.04 eV at worst."], "outcome": "The top is a saddle that was converged on DFT's forces, with a negative curvature along its mode. DFT relaxations from its two sides gave the structures before and after it. Those could stop at 0.05 eV/Å, so either may be a shelf and no true minimum.", "top_above_the_reactants_eV": {"covered": {"rev-vdW-DF2": 0.6, "r²SCAN+rVV10": 0.79, "optB88-vdW": 0.59, "RPBE": 0.72, "range": "0.20 eV, 30% of their mean size (0.20 eV without RPBE)"}, "clean": {"rev-vdW-DF2": 0.28, "r²SCAN+rVV10": 0.24, "optB88-vdW": 0.27, "RPBE": 0.21}}, "top_above_the_free_molecule_eV": {"covered": {"rev-vdW-DF2": -0.73, "r²SCAN+rVV10": -0.85, "optB88-vdW": -0.86, "RPBE": 0.49, "range": "1.35 eV, 184% of their mean size (0.13 eV without RPBE)", "signs": "differ, but only by RPBE's"}, "clean": {"rev-vdW-DF2": -2.02, "r²SCAN+rVV10": -2.23, "optB88-vdW": -2.04, "RPBE": -0.8}}, "rise_of_the_top_from_the_clean_face_eV": {"rev-vdW-DF2": 1.3, "r²SCAN+rVV10": 1.38, "optB88-vdW": 1.18, "RPBE": 1.28, "range": "0.20 eV, 16% of their mean size (0.20 eV without RPBE)", "signs": "agree"}, "rates": {"about": "By transition-state theory, at kT/h over the highest in free energy of the top and the two sides, with no tunnelling, diffusion or count of equivalent paths. Where two fragments meet, a constant is per site, and is to be multiplied by both coverages. The adsorbate's atoms vibrate harmonically on a rigid slab, with imaginary modes and those under 50 cm⁻¹ raised to that, which understates the entropy of what is loosely bound. They leave out the layer's own vibrations and the entropy of its arrangements. The products apart have no energy here, so no rise to them is counted.", "°C": [200, 300, 400], "forward": {"rev-vdW-DF2_zero_point_change_to_the_top_eV": -0.01, "rev-vdW-DF2_prefactor_over_the_top_at_300_°C_per_s": "3.7e+12", "log10_rate_constant_per_s": {"rev-vdW-DF2": [6.3, 7.4, 8.2], "r²SCAN+rVV10": [4.2, 5.6, 6.7], "optB88-vdW": [6.3, 7.4, 8.2], "RPBE": [4.9, 6.3, 7.2], "range": [2.1, 1.8, 1.5], "range_without_RPBE": [2.1, 1.8, 1.5]}}, "from_the_gas": {"about": "Of an ideal gas that is trapped at every collision, and then either leaves or takes this step, on 15 sites a nm². It assumes a free way to where the path begins, which may be a ready hole in the layer, so the real chance may be orders of magnitude lower.", "collisions_per_site_and_s_at_10_Pa": [4200.0, 3800.0, 3500.0], "log10_chance_per_collision_if_the_way_in_is_free": {"rev-vdW-DF2": [0.0, 0.0, -0.1], "r²SCAN+rVV10": [0.0, 0.0, 0.0], "optB88-vdW": [0.0, 0.0, 0.0], "RPBE": [-10.1, -9.0, -8.2], "range": [10.1, 9.0, 8.2], "range_without_RPBE": [0.0, 0.0, 0.1]}}}, "in_rev-vdW-DF2": {"apart": {"TiBr4*": "Br to 1 Al (×2); Ti to a spectator's H"}, "along_the_path": {"before": {"eV_against_the_top_on_the_structures_mesh": -0.37, "parting_Ti1–Br5_Å": 2.58, "bonded": "Br to 1 Al (×2); Ti to a spectator's H"}, "top": {"eV_against_the_top_on_the_structures_mesh": 0.0, "parting_Ti1–Br5_Å": 3.37, "bonded": "Ti to 2 Al; Br to 1 Al (×2); Ti to a spectator's H"}, "after": {"eV_against_the_top_on_the_structures_mesh": -0.53, "parting_Ti1–Br5_Å": 5.18, "bonded": "Ti to 2 Al; Br to 2 Al; Ti to a spectator's H"}}, "at_the_top": {"bonds_to_the_slab_Å": {"Ti1–Al(s)": [2.94, 3.25], "Br2–Al(s)": [3.02], "Br5–Al(s)": [2.38]}, "own_bonds_Å": {"Ti1–Br2": 2.41, "Ti1–Br3": 2.36, "Ti1–Br4": 2.38}, "bader_charge_e": -0.64, "bader_charges_e": {"Ti1": 1.64, "Br2": -0.54, "Br3": -0.47, "Br4": -0.53, "Br5": -0.73}, "work_function_eV": {"the_layer_alone": 4.11, "with_it": 4.91}, "moment_of_the_cell_μB": 0.32, "wavenumbers_cm-1": "48i 19 26 33 46 51 57 62 83 96 154 166 287 306 358", "to_the_nearest_spectators_Å": ["Ti1–H(l) 1.75", "Br2–H(l) 2.79", "Br5–H(l) 2.94"], "structure_Å": "Ti1 0.00 0.00 2.66; Br2 2.06 -1.25 2.70; Br3 -1.09 -1.14 4.43; Br4 0.43 2.30 3.10; Br5 -3.26 0.75 2.27; Al(s) -0.87 -0.09 -0.14; Al(s) 1.80 -0.03 -0.05; Al(s) -3.79 0.22 0.01; H(l) -0.98 -0.78 1.44; H(l) 3.08 -1.36 0.10; H(l) -4.48 2.44 0.20"}}, "notes": ["TiBr4* is bound differently on the clean face (Ti to 4 Al and 1 Ti; Br to 1 Al (×4)), so the two faces' values are of unlike states.", "The clean face's top is no saddle."], "doubts": ["The barrier to getting through the layer from the gas has no estimate here, and may be what limits this step.", "Some of these results are doubtful; see the notes after them."], "notes_on_the_results": {"doubts": ["TiBr4* on the clean face has a moment in r²SCAN+rVV10 that differs from rev-vdW-DF2's by over 2 μB, so that energy may include the slab's own magnetism.", "TiBr4* on the clean face had the program's warning on its electronic state: unconfirmed state.", "The clean face's top has a moment in r²SCAN+rVV10 that differs from rev-vdW-DF2's by over 2 μB, so that energy may include the slab's own magnetism."]}, "run_times": ["a search for a fragment's layers with the learned potential PET-MAD (117 atoms): 3,284 s on 16 vCPUs (AMD EPYC).", "anneals by molecular dynamics, and relaxations with a learned potential, and not DFT (108 atoms): 107 s on one shared H100.", "relaxations with a learned potential, and not DFT (108 atoms): 2 s on one shared H100.", "rev-vdW-DF2 relaxation of a slab in our DFT code, 5 runs (108 atoms): 65 to 198 s each on 16 vCPUs (AMD EPYC, Intel Xeon).", "rev-vdW-DF2 single point on a slab in our DFT code, with a search for lower electronic states, 3 runs (108 atoms): 59 to 300 s each on 16 vCPUs (AMD EPYC, Intel Xeon).", "a search for a fragment's poses with the learned potential PET-MAD (89 atoms): 945 s on 16 vCPUs (Intel Xeon).", "a search for a step's saddles with the learned potential PET-MAD, 2 runs (89 to 113 atoms): 1,048 to 1,561 s each on 16 vCPUs (AMD EPYC, Intel Xeon).", "a search for a fragment's poses among spectators with the learned potential PET-MAD (113 atoms): 1,156 s on 16 vCPUs (AMD EPYC).", "rev-vdW-DF2 search for a saddle and its ends in our DFT code, with the learned potential PET-MAD choosing the steps (113 atoms): 2,891 s on 16 vCPUs (Intel Xeon).", "r²SCAN+rVV10 single point on a slab in our DFT code, with a search for lower electronic states (108 atoms): 124 s on 16 vCPUs (AMD EPYC).", "optB88-vdW single point on a slab in our DFT code, with a search for lower electronic states (108 atoms): 44 s on 16 vCPUs (AMD EPYC).", "RPBE single point on a slab in our DFT code, with a search for lower electronic states (108 atoms): 29 s on 16 vCPUs (AMD EPYC).", "rev-vdW-DF2 single point on a slab in our DFT code, with a search for lower electronic states (113 atoms): 138 s on 32 vCPUs (AMD EPYC).", "r²SCAN+rVV10 single point on a slab in our DFT code, with a search for lower electronic states (113 atoms): 425 s on 32 vCPUs (AMD EPYC).", "optB88-vdW single point on a slab in our DFT code, with a search for lower electronic states (113 atoms): 118 s on 32 vCPUs (AMD EPYC).", "RPBE single point on a slab in our DFT code, with a search for lower electronic states (113 atoms): 103 s on 32 vCPUs (AMD EPYC).", "rev-vdW-DF2 force constants of an adsorbate by finite differences in our DFT code (113 atoms): 1,490 s on 16 vCPUs (Intel Xeon)."]}